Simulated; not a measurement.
{"formula": "Lu2GeO5", "space_group": "C2/c", "property": "effective masses", "method": {"name": "r²SCAN without spin–orbit coupling or phonons, as the bare bands' conductivity masses, averaged over each edge's carriers at 300 K", "program": "The DFT code and BoltzTraP2 26.3.1", "known_error": "We have no test on bands as narrow as its holes', whose masses depend strongly on the functional, and whose real carriers often hop as small polarons, while in our tests the electrons' masses of 12 semiconductors were 8% off HSE06's."}, "notes": ["A carrier's mass is the harmonic mean over directions.", "The distance to the next band is the least at one k-point, among the states within 0.1 eV of the edge.", "r²SCAN puts lutetium's filled 4f level too high, so it may form the valence top here or mix into it, where a real crystal's doesn't.", "Values are capped at 50 mₑ. A heavier mass is only rough, and the interpolation's noise can make it far too light.", "The remaining notes are on the crystal's structure and ground state.", "The gap in r²SCAN is typically 20 to 30% too narrow, by our tests."], "caution": "The crystal's structure or ground state is in some doubt; see the notes after the results.", "structure": {"cell": {"a": 14.686, "b": 6.734, "c": 10.281, "beta": 121.82}, "sites": [["Lu", "8f", 0.0361, 0.2416, 0.4676], ["Lu", "8f", 0.137, 0.1271, 0.8389], ["Ge", "8f", 0.1857, 0.4035, 0.3081], ["O", "8f", 0.0166, 0.0987, 0.8973], ["O", "8f", 0.0834, 0.4889, 0.1299], ["O", "8f", 0.118, 0.2001, 0.3286], ["O", "8f", 0.1946, 0.1577, 0.6775], ["O", "8f", 0.2054, 0.4227, 0.9459]], "relaxed_in": "r²SCAN", "starting_structure": "a calculated one from the Materials Project"}, "values": {"electron_mass_mₑ": 0.43, "electron_masses_by_direction_mₑ": {"at 14° from the normal to the bc plane": 0.4, "along b": 0.43, "at 14° from c": 0.46}, "electron_density_of_states_mass_mₑ": 0.42, "effective_density_of_conduction_states_at_300_K_per_cm3": 6.8e+18, "conduction_bottom_at": "Γ", "distance_to_the_next_conduction_band_eV": 1.59, "hole_mass_mₑ": 4.2, "hole_masses_by_direction_mₑ": {"along c": 1.4, "along b": "over 50", "normal to the bc plane": "over 50"}, "hole_density_of_states_mass_mₑ": 11, "effective_density_of_valence_states_at_300_K_per_cm3": 8.7e+20, "valence_top_at": "Γ", "distance_to_the_next_valence_band_eV": 0.14}, "ground_state": {"method": "r²SCAN", "program": "dft", "energy_above_hull_meV_per_atom": 19, "magnetic_order": "none"}, "notes_on_the_results": {"notes": ["Holes, whose edge lies at Γ: 1.40 mₑ along c, 250 along b and 340 normal to the bc plane, with a harmonic mean of 4.17. Their density-of-states mass, with all bands and valleys, is 10.7 mₑ. At the edge's own wavevector, the next band lies 0.28 eV lower. Among the states within 0.1 eV of the edge, that vertical distance falls to about 0.14 eV.", "The remaining notes are on the crystal's structure and ground state.", "Another structure of this formula, one from the Materials Project in space group P2_1/c, lies 6 meV per atom below the crystal."]}, "run_times": {"this_property": ["r²SCAN single point with band energies, 6 runs (32 atoms, 30 k-points): from 17 s (bands at 33 k-points) to 90 s (bands at 320 k-points) on 16 vCPUs (AMD EPYC), summing to 5.6 min.", "BoltzTraP2, band interpolation and Boltzmann transport (32 atoms, 9 bands, 560 irreducible k-points): 20 s on 4 vCPUs (AMD EPYC).", "Together these used 91 vCPU-minutes."]}}